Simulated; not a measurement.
{"formula": "Rb2NaAlH6", "space_group": "Fm-3m", "property": "band gap", "method": {"name": "HSE06, without phonons or spin–orbit coupling, but for the values that name the coupling", "program": "dft", "known_error": "In our tests on 150 semiconductors to which it gave 1 to 4 eV, HSE06 missed the measured gap by 0.3 eV on average, and was up to about 1 eV too narrow in ionic ones."}, "values": {"band_gap_eV": 3.31, "gap_type": "indirect", "valence_top_at": "X", "conduction_bottom_at": "Γ", "least_direct_gap_eV": 3.75, "least_direct_gap_at": "Γ", "band_gap_with_spin_orbit_eV": 3.31}, "structure": {"cell": {"a": 8.274}, "sites": [["Rb", "8c", 0.25, 0.25, 0.25], ["Na", "4a", 0, 0, 0], ["Al", "4b", 0.5, 0.5, 0.5], ["H", "24e", 0.2851, 0, 0]], "relaxed_in": "r²SCAN", "starting_structure": "a calculated one from the Alexandria database"}, "ground_state": {"method": "r²SCAN", "program": "dft", "energy_above_hull_meV_per_atom": 0, "band_gap_eV": 2.87, "magnetic_order": "none"}, "notes_on_the_results": {"notes": ["Spin–orbit coupling doesn't change the gap in r²SCAN on this structure, and so is taken not to change HSE06's."]}, "run_times": {"this_property": ["HSE06 single point (10 atoms, 4×4×4 k-mesh): 4 s on 16 vCPUs (AMD EPYC).", "r²SCAN+SOC single point with band energies (10 atoms, 4×4×4 k-mesh, with a search for the band edges over many further k-points): 3 s on 16 vCPUs (AMD EPYC).", "Together these used 1.9 vCPU-minutes.", "Of these, the runs added for a study of the band edges with spin–orbit coupling (methods run: r²SCAN+SOC) used 48 vCPU-seconds.", "A calculation may also rest on runs that weren't added for it."]}}